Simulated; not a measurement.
{"formula": "C10H17N3O5S", "space_group": "P2_1", "property": "band gap", "method": {"name": "HSE06, without phonons or spin–orbit coupling, but for the values that name the coupling", "program": "dft", "known_error": ""}, "notes": ["Coordinates of k are in the reciprocal axes of the conventional cell."], "values": {"band_gap_eV": 3.35, "gap_type": "direct", "valence_top_at": "zone-boundary point k = (0.5, 0, 0)", "conduction_bottom_at": "zone-boundary point k = (0.5, 0, 0)", "least_direct_gap_eV": 3.35, "band_gap_with_spin_orbit_eV": 3.35}, "structure": {"cell": {"a": 4.599, "b": 10.158, "c": 13.464, "beta": 98.41}, "sites": [["C", "2a", 0.0191, 0, 0.4611], ["C", "2a", 0.0745, 0.4666, 0.6386], ["C", "2a", 0.0566, 0.0271, 0.2865], ["C", "2a", 0.0715, 0.8988, 0.8424], ["C", "2a", 0.1706, 0.68, 0.2967], ["C", "2a", 0.236, 0.0948, 0.4875], ["C", "2a", 0.2759, 0.5505, 0.2589], ["C", "2a", 0.2795, 0.1232, 0.3103], ["C", "2a", 0.3602, 0.1566, 0.4124], ["C", "2a", 0.4108, 0.1807, 0.231], ["H", "2a", -0.0147, 0.7179, 0.2445], ["H", "2a", 0.0293, 0.92, 0.6926], ["H", "2a", 0.1045, 0.669, 0.3707], ["H", "2a", 0.2014, 0.4407, 0.8232], ["H", "2a", 0.2451, 0.3937, 0.6583], ["H", "2a", 0.2648, 0.3873, 0.4867], ["H", "2a", 0.3038, 0.1219, 0.5651], ["H", "2a", 0.3456, 0.7531, 0.302], ["H", "2a", 0.3136, 0.1013, 0.9762], ["H", "2a", 0.3289, 0.1481, 0.155], ["H", "2a", 0.3581, 0.563, 0.1877], ["H", "2a", 0.3684, 0.763, 0.9072], ["H", "2a", 0.3574, 0.7807, 0.6202], ["H", "2a", 0.354, 0.5926, 0.0294], ["H", "2a", 0.3326, 0.8997, 0.1396], ["H", "2a", 0.4547, 0.5096, 0.3125], ["H", "2a", 0.4794, 0.2872, 0.8974], ["O", "2a", -0.0193, 0.9978, 0.1891], ["O", "2a", 0.0957, 0.4421, 0.4626], ["O", "2a", 0.4424, 0.7537, 0.5601], ["O", "2a", 0.4798, 0.355, 0.8452], ["O", "2a", 0.4911, 0.1557, 0.9808], ["N", "2a", 0.0422, 0.4534, 0.2443], ["N", "2a", 0.2807, 0.8065, 0.8407], ["N", "2a", 0.3791, 0.7672, 0.7544], ["S", "2a", 0.025, 0.4354, 0.0428]], "relaxed_in": "r²SCAN+rVV10", "starting_structure": "a measured one from the Crystallography Open Database"}, "ground_state": {"method": "r²SCAN+rVV10", "program": "dft", "energy_above_hull_meV_per_atom": 177, "band_gap_eV": 2.62, "magnetic_order": "none"}, "notes_on_the_results": {"notes": ["The valence bands are as high at the zone-boundary point k = (0.5, 0.5, −0.5), to within 0.01 eV.", "Spin–orbit coupling doesn't change the gap in r²SCAN on this structure, and so is taken not to change HSE06's."]}, "run_times": {"this_property": ["HSE06 single point with band energies (72 atoms, 20 k-points, bands at 7 k-points): 91 s on 32 vCPUs (Intel Xeon).", "r²SCAN single point, 2 runs (72 atoms): 14 s (20 k-points) and 63 s (72 k-points) on 16 vCPUs (Intel Xeon).", "r²SCAN single point with band energies, 2 runs (72 atoms, 20 k-points): 41 s (bands at 32 k-points) and 85 s (bands at 68 k-points) on 16 vCPUs (Intel Xeon).", "r²SCAN+SOC single point with band energies (72 atoms, 20 k-points, with a search for the band edges over many further k-points): 3.5 min on 16 vCPUs (Intel Xeon).", "Together these used 2.6 vCPU-hours.", "Of these, the runs added for a study of the band edges with spin–orbit coupling (methods run: r²SCAN, r²SCAN+SOC) used 1.8 vCPU-hours.", "A calculation may also rest on runs that weren't added for it."]}}